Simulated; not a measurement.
{"formula": "CoNiZnGa", "space_group": "F-43m", "property": "relaxed structure and formation energy", "method": {"name": "r²SCAN", "program": "dft", "known_error": "On magnetic metals in our tests, it missed measured formation enthalpies by 0.08 eV per atom and volumes by 2% on average. Its competing phases and elements may have used any of our builds. Put on one zero, their energies agreed within 0.13 meV per atom in nine of ten, but about one magnetic run in fifty ended in another state."}, "notes": ["A learned potential took the relaxation's first steps, and DFT finished it. No distortion of lower symmetry was looked for, except any that an order of spins or orbitals brings, so the crystal may be unstable against one.", "The hull is built from a list of measured and predicted phases of these elements, in the same method. Most of those were relaxed by a learned potential and then loosely by DFT, which in a few left the potential's cell as it was.", "In our tests the cohesive energies of 22 transition metals missed by 0.4 eV per atom on average, and a compound carries its elements' errors in proportion.", "The states at the Fermi level are averaged over about 0.1 eV.", "Our list of phases has no other structure of this formula, so none was compared.", "r²SCAN puts the magnetic metals Cr, Fe and Co too low in energy beside many of their compounds, so one that has been made can seem unstable, most of all where that element is among its competing phases. In our tests, the formation energies of CoSb, Co₂P, Zr₂Co, HfCo₂, FeGe, FeSi and Cr₃Si lay about 0.1 to 0.2 eV per atom above measured ones, but those of Pt's alloys with Cr or Fe (CrPt₃, FePt, FePt₃ and Fe₃Pt) lay about as far below.", "r²SCAN can give a metal moments that are too large, or that the real one lacks, and can choose the wrong order."], "values": {"formation_energy_eV_per_atom": -0.24, "energy_above_hull_meV_per_atom": 8, "cohesive_energy_eV_per_atom": 3.66, "band_gap_eV": 0.0, "states_at_fermi_level_per_eV_per_atom": 0.27, "unenhanced_sommerfeld_coefficient_mJ_per_K2_per_mol_of_atoms": 0.64, "density_g_per_cm3": 8.91, "volume_Å3_per_atom": 11.78, "magnetic_order": "antiferromagnetic", "kind_of_order_is_decided_in_this_method": true, "net_moment_μB_per_formula_unit": 0.0, "dimensions_of_bonding": 3, "is_polar": false, "nearest_neighbours_Å": {"Co–Ga": 2.48, "Co–Zn": 2.48, "Ni–Zn": 2.48}, "neighbours": {"Co": "4 Zn at 2.48 Å, 4 Ga at 2.48 Å and 6 Ni at 2.87 Å", "Ni": "4 Zn at 2.48 Å, 4 Ga at 2.48 Å and 6 Co at 2.87 Å", "Zn": "4 Co at 2.48 Å, 4 Ni at 2.48 Å and 6 Ga at 2.87 Å", "Ga": "4 Co at 2.48 Å, 4 Ni at 2.48 Å and 6 Zn at 2.87 Å"}, "lowest_mixture_of_other_formulas": [{"formula": "Ni3ZnGa3", "space_group": "Ia-3d", "share_of_atoms": 0.583, "formation_energy_eV_per_atom": -0.393, "structure_is_from": "the Materials Project"}, {"formula": "Co2Zn3", "space_group": "P4_132", "share_of_atoms": 0.278, "formation_energy_eV_per_atom": -0.069, "structure_is_from": "our own calculations"}, {"formula": "Co", "share_of_atoms": 0.139}], "energy_above_that_mixture_meV_per_atom": 8}, "structure": {"cell": {"a": 5.734}, "sites": [["Co", "4a", 0, 0, 0], ["Ni", "4b", 0.5, 0.5, 0.5], ["Zn", "4c", 0.25, 0.25, 0.25], ["Ga", "4d", 0.75, 0.75, 0.75]], "relaxed_in": "r²SCAN", "before_relaxation": {"source": "a calculated one from the Open Quantum Materials Database", "space_group": "F-43m", "cell": {"a": 5.761}, "sites": [["Co", "4a", 0, 0, 0], ["Ni", "4b", 0.5, 0.5, 0.5], ["Zn", "4c", 0.25, 0.25, 0.25], ["Ga", "4d", 0.75, 0.75, 0.75]]}}, "notes_on_the_results": {"notes": ["The formation energy is relative to ferromagnetic fcc Co (lower in r²SCAN than its usual form), ferromagnetic fcc Ni, hcp Zn and α-Ga.", "Its electrons could fill whole bands, but these overlap the next by at least 1.75 eV."]}, "run_times": {"relaxation_and_ground_state": ["The learned potential PET-OMat, first guess at the structure, which DFT may not use (4 atoms): 9 s on 4 vCPUs (AMD EPYC).", "r²SCAN single point, 7 runs: from 7 s (4 atoms, 6×6×6 k-mesh, spin-polarised) to 37 s (16 atoms, 256 k-points, spin-polarised, light settings) on 4 vCPUs (AMD EPYC), summing to 2.2 min.", "r²SCAN relaxation (4 atoms, 9×9×9 k-mesh, spin-polarised, 5 steps): 11 s on 4 vCPUs (AMD EPYC).", "r²SCAN relaxation (4 atoms, 16×16×16 k-mesh, spin-polarised, 4 steps): 13 s on 16 vCPUs (AMD EPYC).", "r²SCAN single point with band energies (8 atoms, 864 k-points, bands at 205 k-points, spin-polarised): 15 s on 16 vCPUs (AMD EPYC).", "Together these used 18 vCPU-minutes."]}}